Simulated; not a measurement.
{"formula": "Cu5PuBr12", "space_group": "C2/m", "property": "plasma frequency and Fermi velocity", "method": {"name": "r²SCAN+U+rVV10 (U = 3 eV on Cu)", "program": "The DFT code and BoltzTraP2 26.3.1", "known_error": "In our tests on 28 metals, its plasma frequencies missed the measured ones by 13% in the median and were mostly too high, most of all in the magnets Fe and FeSn, at 1.7 and 2.6 times the measured."}, "notes": ["BoltzTraP2 interpolated the bands from 372 irreducible k-points. The sums over the Fermi surface are at 300 K, without spin–orbit coupling. The plasma frequency is Drude's, unscreened. All electrons are taken to have one mean free path λ, which isn't calculated. Correlations that make electrons heavier are left out.", "In reality an actinide's 5f bands are much changed by spin–orbit coupling and by correlation, which are left out, so these figures are only a rough guide wherever those bands reach the Fermi level.", "These figures depend on the U, and this method can leave a real Mott insulator metallic.", "These are the figures of the magnetic order that is given, and can change much with that order.", "The remaining notes are on the crystal's structure and ground state.", "A partly filled 5f shell has several states in r²SCAN, and a calculation can end in one that is up to 0.1 eV per atom above the lowest, with another gap and another ranking of the magnetic orders.", "r²SCAN puts the filled 5f levels of plutonium too high and the empty ones too low, which can close a gap, and then makes its magnetic order unreliable.", "The ground state's two gaps alone don't show whether spin–orbit coupling has inverted the bands.", "r²SCAN+U+rVV10 can choose the wrong magnetic order, or give one to a crystal that really has none."], "caution": "Some of these results are doubtful; see the notes after them.", "values": {"plasma_frequency_eV": 0.3, "rms_fermi_velocity_1e5_m_per_s": 0.67, "resistivity_times_mean_free_path_1e-16_ohm_m2": 478, "lowest_plasma_frequency_eV": 0.06, "highest_plasma_frequency_eV": 0.49, "resistivity_times_mean_free_path_along_best_axis_1e-16_ohm_m2": 202, "resistivity_times_mean_free_path_along_worst_axis_1e-16_ohm_m2": null, "spin_polarisation_of_current_percent": 70}, "structure": {"cell": {"a": 6.922, "b": 10.799, "c": 12.789, "beta": 104.61}, "sites": [["Cu", "2a", 0, 0, 0], ["Cu", "4g", 0, 0.3334, 0], ["Cu", "4h", 0, 0.1782, 0.5], ["Pu", "2d", 0, 0.5, 0.5], ["Br", "4i", 0.0968, 0, 0.382], ["Br", "4i", 0.3281, 0, 0.8825], ["Br", "8j", -0.1045, 0.3248, 0.6324], ["Br", "8j", 0.1724, 0.1664, 0.1167]], "relaxed_in": "r²SCAN+U+rVV10 (U = 3 eV on Cu)", "starting_structure": "a calculated one from the Alexandria database"}, "ground_state": {"method": "r²SCAN+U+rVV10", "program": "dft", "energy_above_hull_meV_per_atom": 30, "magnetic_order": "ferromagnetic", "kind_of_order_is_decided_in_this_method": false}, "notes_on_the_results": {"notes": ["The plasma frequency is 0.49 eV along b, 0.14 at 3° from a and 0.06 at 3° from the normal to the ab plane, with a root mean square of 0.30.", "The resistivity times λ is 202 × 10⁻¹⁶ Ω m² along b, 932 at 2° from a and 3800 at 2° from the normal to the ab plane, with a harmonic mean of 478. A product of over 999 isn't given as a value, since it is only rough, and the k-mesh's noise can make it far too low.", "The mean plasma frequency is 0.28 eV for the majority spin and 0.12 eV for the minority spin, which add in squares. In these sums the two spins have 0.18 and 0.02 states per eV and atom, with root-mean-square velocities of 0.65 and 0.82 × 10⁵ m/s. With one relaxation time, the current's spin polarisation is 70%, in favour of the majority spin.", "A plasma frequency under 0.2 eV may be mostly the k-mesh's noise.", "In this method it has few carriers, whose number rests on a slight overlap of the bands, so these figures are only rough.", "The remaining notes are on the crystal's structure and ground state.", "The crystal's relaxation moved far from the starting structure.", "The ground state's moments on plutonium are the spins alone, without the orbital moments that spin–orbit coupling brings. The real moments on plutonium, and their order, may be quite different, or they may vanish.", "The magnetic order is undecided, since the lowest states are too close to rank with confidence.", "The crystal comes out as a metal with its U, which suits insulators: a U favours moments, and an order of charges or orbitals that would open a gap can be missed."]}, "run_times": {"this_property": ["r²SCAN+U+rVV10 single point with band energies, 6 runs (18 atoms, 189 k-points, spin-polarised): from 2.4 min to 6.3 min (both of those: bands at 320 k-points) on 16 vCPUs, summing to 30 min.", "BoltzTraP2, band interpolation and Boltzmann transport, 3 runs (18 atoms, 9 bands): from 2 s (53 irreducible k-points) to 3 s (372 irreducible k-points) on 4 vCPUs (AMD EPYC), summing to 7 s.", "Together these used 8.1 vCPU-hours."]}}